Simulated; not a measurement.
{"subject": "A step of wet etching: the Si–Si bond of Si(OH)F–Si on an edge of a ten-atom cage cut from silicon and capped with H, as on a (100) face, attacked in water by HO₂⁻, as an oxidant, with 3 further water molecules", "context": "The cluster is a free molecule that stands for one site of silicon, with no lattice to hold it. The etchant is met in the SC-1 clean. Clusters and etchants are crossed systematically, so this needn't be a workable etch, and one step's rate isn't a film's etch rate.", "cluster_smiles": "O[Si:1]1(F)[SiH]2[SiH2][SiH]3[SiH2][SiH]([SiH2]2)[SiH2][SiH:2]1[SiH2]3", "etchant_smiles": "[O-:3][OH:4]", "numbered_atoms": "1 is the centre, 2 leaves it, and 3 or an atom like it attacks, and parts from 4. Protons on N, O, S and halogens are free to move, so the names are of the starting forms.", "total_charge": -1, "method": {"search": "A learned potential (OrbMol-v2), with a correction for the solvent that we fitted to DFT, searched at random for the complexes, intermediates and saddles, with protons passing directly or by way of the other molecules. It kept only paths on which the named etchant breaks the named bond, though a water may bind the centre too, and which leave the cluster's other bonds whole. So an attack by another of the molecules, on another bond or on a capping group may be faster. Most of that search ran on a quicker network that we taught to copy the potential, which then refined the lowest. All structures are closed shells, so no path by way of radicals, or of the solid's own electrons and holes, was searched.", "structures_and_vibrations": "B3LYP-D4 in PySCF, in a C-PCM continuum of water with SMD's radii (but at least 2 Å for metals), then converged the lowest candidates, followed each saddle downhill to both its ends by relaxations in short steps, and gave the vibrations, by differences of its forces. Its basis is def2-SVP on H to F, and def2-TZVP on heavier atoms without the main groups' f functions, with diffuse functions on N, chalcogens and halogens. Every structure, vibration and energy here is from DFT or beyond. ", "energies": "Final energies are single points by PySCF, in the def2-TZVPD basis with density fitting, in SMD's continuum of water at 25 °C, with SMD18's radii for Br and I and at least 2 Å for each metal. Elements past Kr have def2's scalar-relativistic core potentials, and there is no other relativity, no spin–orbit coupling and no counterpoise correction. The second continuum is C-PCM, with 1.2 times the van der Waals radii (1.32 Å for H, and at least 2.4 Å for metals) and no surface tensions. The values in a vacuum are on the same structures. There most ions with two or more negative charges don't bind their last electrons, which only the basis holds in. CCSD(T) is a composite estimate of its basis limit in a vacuum, with ωB97M-V's solvation energy added: Hartree–Fock in quadruple zeta, MP2's correlation extrapolated from triple and quadruple zeta (both by PySCF), and Psi4's DLPNO-CCSD(T) less its local MP2 in triple zeta, with its normal cut-offs, but for a tight one on pairs and looser ones on triples. The bases are jun-cc-pV(n+d)Z for H, B to F and Al to Cl, cc-pwCVnZ for the d block, and aug-cc-pwCVnZ less its highest diffuse shell for the heavier p block, with core potentials from Cu on. The d block's outer cores and the heavier p block's d shells are correlated, and other cores are frozen. On 14 small reactions of ours, the local approximation was 0.014 eV (0.6% of their mean size) from canonical CCSD(T) on average, and at most 0.04 eV (3%), and bound every complex a little too weakly.", "charges_and_bond_orders": "Charges, Wiberg's bond orders (both in intrinsic atomic orbitals) and frontier levels are ωB97M-V's in SMD. Atoms are numbered by their lines in that point's own structure, and angles are in degrees.", "free_energies": "A free energy adds to each method's energy the zero-point and thermal terms of a rigid rotor and harmonic oscillator, with Grimme's free-rotor entropy for soft modes, at 1 mol/L. Each state is the lowest arrangement that was found for it, with no symmetry number or entropy of conformers, so values are for one bond. Changes of conformer and of hydrogen bonds, the moves of protons away from an intermediate's centre or within the reactants' and products' complexes, and a metal's uptake of water are all taken to be fast.", "barriers_and_rates": "The barrier is the largest rise in free energy along the path, from the separate reactants, their complex, or any intermediate that is reached before that rise's top. B3LYP-D4, with estimated thermal terms, judges which minima off the path are so reached. But where such a minimum seemed deep enough to raise the barrier, and its way in lay within about 30 kJ/mol of that top, ωB97M-V at 25 °C settles it for all methods. Every method's barrier is along the path that is lowest by ωB97M-V, which needn't be its own lowest. Rates are Eyring's, with no tunnelling or recrossing. The continuum is that of pure water at 25 °C at every temperature, which is a rough stand-in for a hot or concentrated bath, and its own entropy is counted in the energy. Bringing molecules together costs a gas's entropy here, so a barrier from the separate reactants probably grows too fast with temperature, by roughly 15 kJ/mol in 100 K, and these rates give no reliable activation energy."}, "known_errors": "These calculations missed their check against measurements, in every method. On 31 measured rates of molecules in water, ωB97M-V's barriers are 13 kJ/mol (17%) off on average, which is over a hundredfold in rate. It orders 49 of 53 clearly different pairs of molecules' rates rightly, but its differences are about as far off as the measured ones are large. Against 19 etch rates of Si, Ge and their compounds, each taken as one site's barrier, it's 27 kJ/mol (30%) off, and orders only 16 of 21 clear pairs rightly, so it doesn't predict selectivities. Its 22 activation energies are 30 kJ/mol (51%) too low on average. No molecule tested an oxidation, fluoride's attack on Si, or any bond of Si or Ge but Si–O, and nothing tested HfO₂, ZrO₂, a low-k film or any III–V compound but AlN. For Si–Si and Si–H bonds, ωB97M-V's barriers are 4 kJ/mol (5%) off on average against five etch rates of silicon, in baths with no oxidant. In our oxidations by peroxides, ωB97M-V is on average 14 kJ/mol (about 12% of the barrier) above CCSD(T) at 100 highest saddles whose O–O is over 1.7 Å, by up to 49, but on average level with it at 292 shorter ones. So a barrier with a long O–O is probably too high, and its choice between two mechanisms with unlike O–O lengths is unreliable. The products' complex is the lowest oxidised form that was found, which may lie further steps beyond the last saddle. In our own tests, three new searches in place of the one, with an earlier and less thorough way of following them up, moved 102 barriers by 4 kJ/mol (6%) on average, 13 of them by over 10, and by at most 26. Converging and vibrating the structures again in a triple-zeta basis on every atom moved 21 smaller cases' barriers by 1.2 kJ/mol (1.4%) on average, and by at most 4. The forces leave out the grid's response. Adding it, on a finer grid, moved 34 structures' free energies by 0.3 kJ/mol on average (0.4% of a typical barrier), and by at most 3.", "separate_reactants": {"about": "The zero of every level is the cluster alone at 1 mol/L, and the etchant together with its waters at 1 mol/L, each in the continuum. The etchant's waters are arranged as in a further search, for forms with fewer hydrogen bonds, whose softer vibrations lower the free energy. ", "cluster": {"centre": "Si2", "centre's_charge": 1.17, "centre's_neighbours": [{"atoms": "Si2–Si11", "group": "SiH(Si)(Si), which leaves", "length_ang": 2.345, "bond_order": 0.93, "charge": -0.03}, {"atoms": "Si2–O1", "group": "OH", "length_ang": 1.651, "bond_order": 0.8, "charge": -0.89, "hydrogen_bonds_accepted": 0, "angle_from_the_leaving_atom": 107}, {"atoms": "Si2–F3", "group": "F", "length_ang": 1.641, "bond_order": 0.6, "charge": -0.59, "hydrogen_bonds_accepted": 0, "angle_from_the_leaving_atom": 108}, {"atoms": "Si2–Si4", "group": "SiH(Si)(Si)", "length_ang": 2.351, "bond_order": 0.92, "charge": -0.05, "angle_from_the_leaving_atom": 113}], "highest_filled_eV": -9.118, "lowest_empty_eV": 0.292}, "etchant_with_its_waters": {"molecules": "HO₂⁻ + 3 H₂O", "highest_filled_eV": -8.871, "imaginary_modes_counted_as_real_per_cm": ["54i"]}}, "mechanism": "oxidation in several steps", "lowest_path_found": [{"point": "the reactants' complex", "molecules": "Si₁₀H₁₄OF⁻ + H₂O₂ + 3 H₂O", "free_energy_at_25_C_kJ_per_mol": {"ωB97M-V": -9.1, "PBE0-D3(BJ)": -13.2, "r²SCAN-D4": -16.4, "LC-ωPBE-D3(BJ)": -4.0, "ωB97M-V in C-PCM": -15.1}, "energy_without_thermal_terms_by_ωB97M-V_kJ_per_mol": -86.9, "centre": "Si2", "centre's_charge": 1.19, "centre's_neighbours": [{"atoms": "Si2–Si11", "group": "SiH(Si)(Si), which leaves", "length_ang": 2.365, "bond_order": 0.88, "charge": -0.07}, {"atoms": "Si2–O1", "group": "O", "length_ang": 1.595, "bond_order": 0.97, "charge": -1.01, "hydrogen_bonds_accepted": 3, "angle_from_the_leaving_atom": 113}, {"atoms": "Si2–F3", "group": "F", "length_ang": 1.656, "bond_order": 0.57, "charge": -0.6, "hydrogen_bonds_accepted": 0, "angle_from_the_leaving_atom": 105}, {"atoms": "Si2–Si4", "group": "SiH(Si)(Si)", "length_ang": 2.365, "bond_order": 0.88, "charge": -0.07, "angle_from_the_leaving_atom": 110}]}, {"point": "held point 1", "what": "No lower saddle was found for this part, in which Si2–O13 forms. In its place this is the structure relaxed with Si2–O13 held apart, from which DFT falls to the bonded side when it's let go.", "force_left_on_that_bond_eV_per_ang": 0.03, "free_energy_at_25_C_kJ_per_mol": {"ωB97M-V": 27.8, "PBE0-D3(BJ)": 32.4, "r²SCAN-D4": 21.6, "LC-ωPBE-D3(BJ)": 34.3, "ωB97M-V in C-PCM": 25.4}, "energy_without_thermal_terms_by_ωB97M-V_kJ_per_mol": -48.2, "centre": "Si2", "centre's_charge": 1.15, "centre's_neighbours": [{"atoms": "Si2–Si11", "group": "SiH(Si)(Si), which leaves", "length_ang": 2.346, "bond_order": 0.93, "charge": -0.02}, {"atoms": "Si2–O1", "group": "OH", "length_ang": 1.641, "bond_order": 0.81, "charge": -0.89, "hydrogen_bonds_accepted": 1, "angle_from_the_leaving_atom": 112}, {"atoms": "Si2–F3", "group": "F", "length_ang": 1.653, "bond_order": 0.58, "charge": -0.6, "hydrogen_bonds_accepted": 0, "angle_from_the_leaving_atom": 104}, {"atoms": "Si2–Si4", "group": "SiH(Si)(Si)", "length_ang": 2.352, "bond_order": 0.92, "charge": -0.04, "angle_from_the_leaving_atom": 113}, {"atoms": "Si2–O13", "group": "O(O)", "length_ang": 3.369, "bond_order": 0, "charge": -0.56, "hydrogen_bonds_accepted": 2, "angle_from_the_leaving_atom": 84}]}, {"point": "intermediate 1", "what": "an adduct", "molecules": "Si₁₀H₁₆O₃F⁻ + 3 H₂O", "free_energy_at_25_C_kJ_per_mol": {"ωB97M-V": -18.9, "PBE0-D3(BJ)": -5.6, "r²SCAN-D4": -16.8, "LC-ωPBE-D3(BJ)": -4.1, "ωB97M-V in C-PCM": -27.7}, "energy_without_thermal_terms_by_ωB97M-V_kJ_per_mol": -104.0, "centre": "Si2", "centre's_charge": 1.21, "centre's_neighbours": [{"atoms": "Si2–Si11", "group": "SiH(Si)(Si), which leaves", "length_ang": 2.366, "bond_order": 0.86, "charge": -0.04}, {"atoms": "Si2–O1", "group": "OH", "length_ang": 1.685, "bond_order": 0.73, "charge": -0.92, "hydrogen_bonds_accepted": 0, "angle_from_the_leaving_atom": 122}, {"atoms": "Si2–F3", "group": "F", "length_ang": 1.756, "bond_order": 0.43, "charge": -0.66, "hydrogen_bonds_accepted": 0, "angle_from_the_leaving_atom": 91}, {"atoms": "Si2–Si4", "group": "SiH(Si)(Si)", "length_ang": 2.382, "bond_order": 0.84, "charge": -0.04, "angle_from_the_leaving_atom": 112}, {"atoms": "Si2–O13", "group": "O(O)", "length_ang": 1.842, "bond_order": 0.49, "charge": -0.54, "hydrogen_bonds_accepted": 1, "angle_from_the_leaving_atom": 93}]}, {"point": "saddle 1", "what": "Between the two ends of its descents, Si11–O14 forms, Si2–Si11 breaks, O13–O14 breaks and H37 moves from O15 to O13.", "unstable_mode_per_cm": "371i", "that_mode_mostly_changes": ["O13–O14", "Si11–O14"], "free_energy_at_25_C_kJ_per_mol": {"ωB97M-V": 3.7, "PBE0-D3(BJ)": 1.5, "r²SCAN-D4": -29.5, "LC-ωPBE-D3(BJ)": 31.3, "ωB97M-V in C-PCM": -2.4}, "energy_without_thermal_terms_by_ωB97M-V_kJ_per_mol": -75.1, "centre": "Si2", "centre's_charge": 1.29, "centre's_neighbours": [{"atoms": "Si2–Si11", "group": "SiH(Si)(Si), which leaves", "length_ang": 2.491, "bond_order": 0.64, "charge": -0.03}, {"atoms": "Si2–O1", "group": "OH", "length_ang": 1.688, "bond_order": 0.69, "charge": -0.88, "hydrogen_bonds_accepted": 1, "angle_from_the_leaving_atom": 90}, {"atoms": "Si2–F3", "group": "F", "length_ang": 1.74, "bond_order": 0.45, "charge": -0.6, "hydrogen_bonds_accepted": 2, "angle_from_the_leaving_atom": 163}, {"atoms": "Si2–Si4", "group": "SiH(Si)(Si)", "length_ang": 2.361, "bond_order": 0.86, "charge": -0.06, "angle_from_the_leaving_atom": 102}, {"atoms": "Si2–O14", "group": "O(O)", "length_ang": 1.702, "bond_order": 0.68, "charge": -0.57, "hydrogen_bonds_accepted": 0, "angle_from_the_leaving_atom": 71}], "other_changing_bonds": [{"atoms": "Si11–O14", "length_ang": 2.524, "bond_order": 0.14}, {"atoms": "O13–O14", "length_ang": 1.613, "bond_order": 0.81}]}, {"point": "the products' complex", "molecules": "Si₁₀H₁₄O₂F⁻ + 4 H₂O", "free_energy_at_25_C_kJ_per_mol": {"ωB97M-V": -528.2, "PBE0-D3(BJ)": -505.5, "r²SCAN-D4": -521.0, "LC-ωPBE-D3(BJ)": -515.0, "ωB97M-V in C-PCM": -529.8}, "energy_without_thermal_terms_by_ωB97M-V_kJ_per_mol": -605.4, "centre": "Si2", "centre's_charge": 1.57, "centre's_neighbours": [{"atoms": "Si2–Si11", "group": "SiH(O)(Si)(Si), which leaves", "length_ang": 3.233, "bond_order": 0, "charge": 0.71}, {"atoms": "Si2–O1", "group": "O", "length_ang": 1.583, "bond_order": 0.98, "charge": -1.04, "hydrogen_bonds_accepted": 3}, {"atoms": "Si2–F3", "group": "F", "length_ang": 1.643, "bond_order": 0.58, "charge": -0.6, "hydrogen_bonds_accepted": 0}, {"atoms": "Si2–Si4", "group": "SiH(Si)(Si)", "length_ang": 2.341, "bond_order": 0.86, "charge": -0.09}, {"atoms": "Si2–O13", "group": "O(Si)", "length_ang": 1.638, "bond_order": 0.7, "charge": -1.01, "hydrogen_bonds_accepted": 0}], "imaginary_modes_counted_as_real_per_cm": ["25i"]}], "barrier": {"at_25_C_kJ_per_mol": {"ωB97M-V": 36.9, "PBE0-D3(BJ)": 45.7, "r²SCAN-D4": 37.9, "LC-ωPBE-D3(BJ)": 38.3, "ωB97M-V in C-PCM": 40.4}, "range_over_the_methods_kJ_per_mol": 8.8, "that_range_as_percent_of_ωB97M-V's_barrier": 24, "by_ωB97M-V_it_runs": "from the reactants' complex to held point 1", "its_parts_by_ωB97M-V_kJ_per_mol": {"energy_in_a_vacuum": 39.4, "the_continuum": -0.7, "zero_point_energy": -6.4, "thermal_enthalpy": -2.3, "minus_T_times_entropy": 7.0}, "the_same_rise_by_the_structures'_B3LYP-D4_kJ_per_mol": 41.8}, "rates": [{"celsius": 25, "barrier_by_ωB97M-V_kJ_per_mol": 36.9, "log10_of_the_rate_per_second_with_1_mol_per_L_of_etchant": {"ωB97M-V": 6.3, "PBE0-D3(BJ)": 4.8, "r²SCAN-D4": 6.1, "LC-ωPBE-D3(BJ)": 6.1, "ωB97M-V in C-PCM": 5.7}, "log10_of_the_dilute_rate_constant_from_the_separate_reactants_by_ωB97M-V_L_per_mol_s": 7.9}, {"celsius": 80, "barrier_by_ωB97M-V_kJ_per_mol": 40.5, "log10_of_the_rate_per_second_with_1_mol_per_L_of_etchant": {"ωB97M-V": 6.9, "PBE0-D3(BJ)": 5.9, "r²SCAN-D4": 7.1, "LC-ωPBE-D3(BJ)": 5.9, "ωB97M-V in C-PCM": 6.7}}], "net_reaction": {"about": "That bond's reaction with the neutral reagent, between separate molecules in the continuum with no explicit water, each at 1 mol/L but for water, which is pure. The path's own products may differ from these, as by taking up water. Against eight measured equilibria, ωB97M-V's net reactions are 28 kJ/mol (109%) too favourable for the four in which HF replaces a borate's OH, and 6 (47%) off on average for the rest.", "smiles": "OO + O[Si]1(F)[SiH]2[SiH2][SiH]3[SiH2][SiH]([SiH2]2)[SiH2][SiH]1[SiH2]3 >> O + O[Si]1(F)O[SiH]2[SiH2][SiH]3[SiH2][SiH]([SiH2]2)[SiH2][SiH]1[SiH2]3", "free_energy_at_25_C_kJ_per_mol": {"ωB97M-V": -516.9, "PBE0-D3(BJ)": -491.8, "r²SCAN-D4": -508.2, "LC-ωPBE-D3(BJ)": -505.8, "CCSD(T)": -524.1, "ωB97M-V in C-PCM": -519.0}, "energy_without_thermal_terms_by_ωB97M-V_kJ_per_mol": -532.4}, "other_saddles_or_held_points": {"about": "These are the structures' own B3LYP-D4 energies, with no thermal terms, above the reactants' complex. None is on the paths above.", "list": [{"between": ["the reactants' complex", "an intermediate with the bond whole"], "is_a_saddle": true, "energy_kJ_per_mol": 59.0, "changing_bonds_ang": ["Si–O 2.56"]}, {"between": ["intermediate 1", "an intermediate with the bond whole"], "is_a_saddle": true, "energy_kJ_per_mol": 71.7, "changing_bonds_ang": ["Si–O 2.73", "Si–O 2.38"]}]}, "starts_in_the_search": 9117, "doubts": ["Some of these results are doubtful; see the notes after them."], "series": ["A bond on an edge of a ten-atom cage cut from silicon and capped with H, as on a (100) face, in which what changes is the centre's groups", "Si(OH)F–Si on an edge of a ten-atom cage cut from silicon and capped with H, as on a (100) face with each etchant"], "structures_ang": {"the separate cluster": ["O 1.305 3.374 -0.833", "Si 0.378 2.084 -1.282", "F -0.307 2.451 -2.728", "Si 1.627 0.115 -1.586", "Si 2.592 -0.420 0.487", "Si 0.909 -0.690 2.102", "Si -0.546 -2.404 1.425", "Si -1.532 -1.852 -0.633", "Si 0.149 -1.584 -2.251", "Si -2.754 0.138 -0.391", "Si -1.330 1.868 0.309", "Si -0.308 1.303 2.346", "H 2.168 3.522 -1.252", "H 2.679 0.344 -2.618", "H 3.526 0.664 0.897", "H 3.372 -1.682 0.364", "H 1.534 -1.048 3.409", "H 0.208 -3.681 1.294", "H -1.606 -2.597 2.453", "H -2.453 -2.946 -1.059", "H -0.456 -1.234 -3.565", "H 0.896 -2.862 -2.410", "H -3.392 0.508 -1.685", "H -3.831 -0.058 0.618", "H -2.070 3.157 0.424", "H -1.351 1.124 3.393", "H 0.595 2.406 2.774"], "the reactants' complex": ["O -1.965 0.602 0.517", "Si -1.144 -0.764 0.484", "F -2.116 -2.017 0.962", "Si -0.411 -1.326 -1.693", "Si 1.120 0.321 -2.364", "Si 2.945 0.368 -0.888", "Si 3.991 -1.734 -0.894", "Si 2.470 -3.385 -0.207", "Si 0.656 -3.414 -1.696", "Si 1.722 -2.889 1.962", "Si 0.677 -0.788 1.992", "Si 2.220 0.836 1.294", "O -3.753 2.702 -1.255", "O -2.515 2.043 -1.602", "O -4.663 0.811 0.727", "O -1.466 2.713 2.011", "O -2.748 4.518 0.446", "H -3.444 3.437 -0.651", "H -1.563 -1.346 -2.644", "H 1.618 0.046 -3.742", "H 0.457 1.654 -2.382", "H 3.920 1.410 -1.326", "H 5.165 -1.715 0.024", "H 4.491 -2.047 -2.262", "H 3.144 -4.717 -0.211", "H -0.307 -4.477 -1.291", "H 1.148 -3.751 -3.062", "H 0.763 -3.939 2.409", "H 2.881 -2.912 2.898", "H 0.217 -0.474 3.377", "H 1.586 2.185 1.336", "H 3.398 0.867 2.206", "H -2.319 1.462 -0.796", "H -4.673 1.498 0.032", "H -3.695 0.610 0.771", "H -0.508 2.860 1.992", "H -1.612 1.881 1.469", "H -2.270 3.907 1.070", "H -3.417 4.963 0.987"], "held point 1": ["O -1.298 1.227 2.460", "Si -1.492 0.014 1.372", "F -2.997 -0.604 1.665", "Si -1.572 0.604 -0.903", "Si 0.524 0.833 -1.923", "Si 1.875 -1.019 -1.446", "Si 0.839 -2.864 -2.468", "Si -1.304 -3.176 -1.556", "Si -2.596 -1.248 -1.930", "Si -1.069 -3.613 0.741", "Si -0.039 -1.780 1.793", "Si 2.083 -1.526 0.831", "O 1.350 1.772 0.944", "O 1.409 1.877 2.405", "O -2.057 3.612 1.701", "O 0.243 3.999 0.433", "O 3.838 1.947 0.228", "H -1.641 2.147 2.223", "H -2.409 1.822 -1.104", "H 1.182 2.131 -1.642", "H 0.271 0.797 -3.396", "H 3.226 -0.829 -2.051", "H 1.647 -4.099 -2.259", "H 0.728 -2.639 -3.937", "H -1.962 -4.345 -2.212", "H -3.971 -1.455 -1.395", "H -2.711 -1.029 -3.399", "H -2.403 -3.875 1.351", "H -0.242 -4.839 0.915", "H 0.060 -2.026 3.262", "H 2.735 -2.868 0.913", "H 2.943 -0.583 1.583", "H 0.487 1.644 2.644", "H -2.124 4.255 2.422", "H -1.216 3.845 1.206", "H 0.138 4.067 -0.527", "H 0.711 3.080 0.595", "H 3.954 2.866 -0.050", "H 2.861 1.882 0.508"], "intermediate 1": ["O -1.619 2.547 0.225", "Si -1.127 0.942 0.081", "F -2.739 0.563 -0.502", "Si -0.208 -0.086 -1.862", "Si 1.798 -1.211 -1.403", "Si 1.478 -2.725 0.364", "Si -0.093 -4.326 -0.329", "Si -2.129 -3.257 -0.802", "Si -1.728 -1.737 -2.549", "Si -2.876 -2.247 1.184", "Si -1.362 -0.589 1.870", "Si 0.653 -1.708 2.314", "O 0.630 1.309 0.494", "O 0.842 1.825 1.848", "O 2.286 5.219 -0.310", "O 2.296 2.653 -1.142", "O 0.233 4.411 1.253", "H -0.953 3.197 0.524", "H 0.013 0.855 -3.004", "H 2.249 -2.006 -2.585", "H 2.912 -0.279 -1.072", "H 2.768 -3.414 0.670", "H -0.284 -5.347 0.741", "H 0.406 -5.043 -1.538", "H -3.118 -4.285 -1.250", "H -3.012 -1.143 -3.017", "H -1.187 -2.528 -3.696", "H -4.245 -1.693 0.984", "H -3.008 -3.335 2.200", "H -1.872 0.002 3.147", "H 1.691 -0.805 2.884", "H 0.443 -2.795 3.317", "H 2.370 4.299 -0.677", "H 0.954 4.829 0.713", "H 2.030 5.772 -1.063", "H 1.691 2.150 -0.533", "H 3.119 2.144 -1.156", "H -0.002 5.046 1.945", "H 0.700 2.798 1.732"], "saddle 1": ["O -1.466 1.826 0.172", "Si -1.173 0.222 -0.265", "F -2.860 -0.105 -0.540", "Si -1.058 -1.353 1.490", "Si 0.216 -3.222 0.860", "Si 2.470 -2.662 0.541", "Si 3.314 -1.739 2.527", "Si 2.097 0.187 3.093", "Si -0.135 -0.432 3.440", "Si 2.161 1.714 1.317", "Si 1.235 0.751 -0.622", "Si 2.626 -1.055 -1.158", "O -1.871 -0.756 -2.876", "O -0.754 -0.182 -1.865", "O -1.776 1.584 -4.316", "O -2.097 3.352 -2.208", "O -4.517 2.043 -1.523", "H -1.692 2.921 -1.430", "H -2.420 -1.855 1.851", "H 0.111 -4.269 1.917", "H -0.337 -3.809 -0.394", "H 3.247 -3.890 0.195", "H 4.754 -1.395 2.347", "H 3.229 -2.734 3.634", "H 2.661 0.786 4.339", "H -0.216 -1.427 4.548", "H -0.930 0.758 3.860", "H 3.576 2.136 1.093", "H 1.406 2.938 1.714", "H 1.413 1.786 -1.688", "H 2.227 -1.674 -2.455", "H 4.055 -0.645 -1.295", "H -3.748 2.591 -1.799", "H -2.659 -0.711 -2.298", "H -0.892 1.605 -4.714", "H -1.905 2.747 -2.963", "H -1.826 0.710 -3.856", "H -4.097 1.243 -1.160", "H -2.366 2.013 0.485"], "the products' complex": ["O 2.590 -0.839 -0.801", "Si 1.395 0.071 -1.301", "F 1.602 0.448 -2.887", "Si 1.158 2.109 -0.174", "Si -0.579 3.381 -1.113", "Si -2.718 2.518 -0.665", "Si -2.979 2.326 1.659", "Si -1.378 0.837 2.513", "Si 0.765 1.703 2.104", "Si -1.699 -1.267 1.525", "Si -1.557 -1.156 -0.820", "Si -3.097 0.416 -1.643", "O -0.048 -0.704 -1.300", "O 4.407 0.105 0.921", "O 2.968 -2.927 -2.558", "O 1.977 -2.888 0.792", "O 0.913 -4.420 -1.203", "H 3.907 0.272 1.734", "H 2.424 2.889 -0.294", "H -0.535 4.765 -0.560", "H -0.375 3.484 -2.585", "H -3.727 3.483 -1.195", "H -2.815 3.662 2.298", "H -4.349 1.833 1.978", "H -1.560 0.706 3.989", "H 1.797 0.763 2.627", "H 0.894 2.977 2.867", "H -0.710 -2.240 2.070", "H -3.062 -1.757 1.877", "H -1.824 -2.506 -1.393", "H -2.991 0.511 -3.126", "H -4.480 -0.023 -1.305", "H 3.726 -0.235 0.277", "H 2.905 -2.150 -1.949", "H 2.264 -3.522 -2.226", "H 2.193 -2.081 0.242", "H 1.371 -2.576 1.480", "H 0.035 -4.083 -1.435", "H 1.194 -3.887 -0.417"]}, "notes_on_the_results": {"doubts": ["The highest point of the climb is held point 1, and no saddle, so the barrier is only a rough one."]}, "run_times": ["search by a learned potential (OrbMol-v2) plus a model of solvation (39 atoms): 1,037 s on 32 vCPUs (AMD EPYC).", "convergence of saddles, with the descents to their ends, by B3LYP-D4 in C-PCM water, in PySCF, 4 runs (39 atoms): 1,999 to 2,647 s each on 32 vCPUs (AMD EPYC, Intel Xeon).", "relaxation of the lowest candidates by B3LYP-D4 in C-PCM water, in PySCF, 3 runs (39 atoms): 1,135 to 1,526 s each on 32 vCPUs (AMD EPYC, Intel Xeon).", "vibrations by B3LYP-D4 in C-PCM water, in PySCF, 12 runs (27 to 39 atoms): 934 to 2,032 s each on 32 vCPUs (AMD EPYC, Intel Xeon).", "def2-TZVPD single points in PySCF, in four functionals in SMD water, and in ωB97M-V also in C-PCM and a vacuum, 7 runs (39 atoms): 932 to 1,321 s each on 16 vCPUs (AMD EPYC, Intel Xeon).", "search by a learned potential (OrbMol-v2) plus a model of solvation, 5 runs (12 to 39 atoms): 46 to 1,435 s each on 16 vCPUs (AMD EPYC, Intel Xeon).", "relaxed scan of a bond by B3LYP-D4 in C-PCM water, in PySCF (39 atoms): 9,336 s on 32 vCPUs (AMD EPYC).", "relaxation of the lowest candidates by B3LYP-D4 in C-PCM water, in PySCF, 2 runs (27 to 28 atoms): 264 to 697 s each on 16 vCPUs (AMD EPYC).", "relaxation of the lowest candidates by B3LYP-D4 in C-PCM water, in PySCF, 4 runs (3 to 12 atoms): 17 to 139 s each on 4 vCPUs (AMD EPYC).", "vibrations by B3LYP-D4 in C-PCM water, in PySCF, 4 runs (3 to 12 atoms): 7 to 170 s each on 4 vCPUs (AMD EPYC).", "search by a learned potential (OrbMol-v2) plus a model of solvation, with no result as it stopped with an error: 42 s on 16 vCPUs (Intel Xeon).", "def2-TZVPD single points in PySCF, in four functionals in SMD water, and in ωB97M-V also in C-PCM and a vacuum, 4 runs (3 to 12 atoms): 18 to 158 s each on 4 vCPUs (AMD EPYC, Intel Xeon).", "search by a learned potential (OrbMol-v2) plus a model of solvation, 2 runs (3 to 4 atoms): 10 to 60 s each on 4 vCPUs (AMD EPYC).", "def2-TZVPD single points in PySCF, in four functionals in SMD water, and in ωB97M-V also in C-PCM and a vacuum, 2 runs (27 to 28 atoms): 542 to 687 s each on 8 vCPUs (AMD EPYC, Intel Xeon)."]}